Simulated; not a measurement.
{"formula": "GaAl2N3", "space_group": "Cm", "property": "point defect", "of": {"defect": "O on N's site", "site": ["N", "2a", 0.1785, 0, 0.4785]}, "method": {"name": "r²SCAN supercell at one k-point, searched from several starting structures in PBEsol, corrected for its size, and set against HSE06's band edges", "program": "VASP 6.6.1, with our DFT code for the band edges and the permittivity, and pydefect 0.10.1 for the correction", "known_error": "Twenty donors' levels were 0.15 eV from measured ones on average, but the seven deeper than 0.1 eV were 0.4 off and the worst 1.4; formation energies were 0.5 eV off for Schottky and Frenkel pairs, nearly all in halides, and a like calculation of neutral oxygen vacancies was 0.8 eV off."}, "notes": ["The remaining notes are on the crystal's structure and ground state.", "The gap in r²SCAN is typically 20 to 30% too narrow, by our tests."], "caution": "Some of these results are doubtful; see the notes after them.", "values": {"host_band_gap_eV": 4.68, "stable_charges": [1, 0], "further_charges_may_be_stable": true, "transition_levels": [{"charges": "+1/0", "above_valence_band_eV": null, "below_conduction_band_eV": null}], "formation_energy_with_fermi_level_at_valence_band_top_eV": {"+1": -1.93, "0": null, "-1": 6.83}, "formation_energy_with_fermi_level_in_mid_gap_eV": 0.41, "growth_for_these_energies": {"favours_the_defect": "most", "chemical_potentials_from_elements_at_0_K_eV": {"O": -4.21, "N": -1.31}, "in_equilibrium_with": ["the phases into which the crystal would decompose, in its place", "elemental Ga", "solid Al₂O₃ from the Materials Project"]}, "unpaired_electrons": {"+1": 0, "0": 1}}, "structure": {"cell": {"a": 11.475, "b": 3.131, "c": 7.414, "beta": 104.81}, "sites": [["Ga", "2a", 0, 0, 0], ["Ga", "2a", 0.3325, 0, 0.6641], ["Al", "2a", 0.0556, 0, 0.6086], ["Al", "2a", 0.3866, 0, 0.2773], ["Al", "2a", 0.6655, 0, 0.3325], ["Al", "2a", 0.7208, 0, 0.945], ["N", "2a", 0.1281, 0, 0.8691], ["N", "2a", 0.1785, 0, 0.4785], ["N", "2a", 0.4621, 0, 0.5367], ["N", "2a", 0.5144, 0, 0.1574], ["N", "2a", 0.7913, 0, 0.2067], ["N", "2a", 0.8451, 0, 0.8202]], "relaxed_in": "r²SCAN", "starting_structure": "a calculated one from the Materials Project"}, "ground_state": {"method": "r²SCAN", "program": "our DFT code", "energy_above_hull_meV_per_atom": 6, "magnetic_order": "none"}, "notes_on_the_results": {"notes": ["Charges from +1 to −1 were calculated, in a supercell of 96 atoms whose images lie 9.7 Å apart. There, at one mean-value k-point, away from Γ, VASP relaxed eleven defect structures with PBEsol, and then, with r²SCAN, the best at each charge that the defect held. A relaxation stops, often at its first step in the second functional, once it is predicted to gain under 4 meV more in the first or 8 meV in the second, and that gain is counted. One that runs out of steps may have up to 50 meV left. The size correction (after Kumagai and Oba) uses a static permittivity of 8.3 to 9.5 by axis. Of three sites it is on the one that is lowest at a charge of +1, by 0.05 and 0.06 eV in PBEsol. Its other charges were started only there, and on another site its levels may differ. Of the six sites that N has, only three were calculated.", "Aligned by the mean electrostatic potential, HSE06's valence-band top lies 0.63 eV below r²SCAN's, and its conduction-band bottom 0.16 eV above r²SCAN's, whose gap is 3.89 eV with the supercell's settings. Unless it is said below, a deep level stays put while those edges move, so its depth changes by that edge's shift.", "It isn't known whether the defect can turn negative.", "At a charge of +1, it has 3 Al at 1.94 Å and 1 Ga at 2.07 Å, where N had 3 Al at 1.89 Å and 1 Ga at 1.94 Å. At a charge of 0 the defect has the localised electron. 41% of its orbital is on one Ga, with 16% on one O and 25% in all on three N nearby. The Ga's 3 bonds to N, of 1.91 Å, lengthen by 0.06 Å, and its bond to O, of 2.07 Å, lengthens by 0.41 Å.", "At a charge of −1 it or the atoms near it can rearrange, but the best such structure that was found misses being stable by 0.03 eV where it comes nearest: it has 3 Al at 1.76 to 1.83 Å, where N had 3 Al at 1.89 Å and 1 Ga at 1.94 Å (of which 1 Ga is now 2.71 Å away), and lies 0.8 Å off the site.", "These energies put the crystal 6 meV per atom above its competing phases of other formulas, which is within the functional's error, so it is taken as level with them, which narrows the chemical potentials' range or fixes them.", "The following capture's numbers are only for information, and aren't settled, since the energy of one of its two charges isn't. At a charge of 0 the defect can capture a hole from the valence-band top, which frees 4.05 eV. The atoms then move, by 2.2 amu^½ Å in mass-weighted distance, and give 1.34 eV to phonons, so the emission peaks at 2.72 eV. Of that relaxation, 0.19 eV is the correction for the cell's size, mostly for the ions' polarisation beyond it. The motion and its forces are only those within the cell. By the forces that set off that motion, the phonons' mean energy is 61 meV, and so the Huang–Rhys factor is 22. That makes the band 0.67 eV wide at half its height in the cold, and 0.74 eV at 300 K. The two states' parabolas cross 1.4 eV up, which is the classical barrier to capture without light. Any error in HSE06's gap passes into these energies.", "At a charge of 0 the electron is loosely trapped. In our tests such ones came out up to 1.1 eV deeper than in HSE06, so that charge's energy and levels aren't settled.", "These numbers aren't settled, and are only for information. With the Fermi level at the valence-band top, the formation energy came out at 2.12 eV at a charge of 0. A localised carrier's energy is from an orbital of the distorted cell without it, and moves with its band edge from r²SCAN to HSE06. Counted from the valence-band top, the runs put the level (+1/0) at 4.05 eV.", "N₂ and O₂ are taken as no richer than at 1000 K and 1 bar, and all else is at 0 K. With the Fermi level less than 1.93 eV above the valence-band top its energy is below zero, so it would form until it had pushed the Fermi level back.", "Only the nearest neighbours are listed, so longer bonds may be left out. HSE06 often makes so wide a gap too narrow, by a few tenths of an eV or, in the widest, by over 2 eV, so levels may lie further from one edge or both than is given, and one just inside the true gap may be missed. The edges' error also passes into the formation energies of charged states, and of those with a shallow or localised carrier."]}, "run_times": {"this_property": ["Our DFT code, r²SCAN single point (12 atoms, 81 k-points): 15 s on 4 vCPUs (AMD EPYC 7R13).", "Our DFT code, HSE06 single point (12 atoms, 48 k-points): 28 s on 16 vCPUs (AMD EPYC).", "Our DFT code, r²SCAN single point with band energies (12 atoms, 162 k-points, bands at 4 k-points): 13 s on 4 vCPUs (AMD EPYC).", "Our DFT code, r²SCAN DFPT Γ-point phonons, permittivity and Born charges with their ground state (12 atoms, 81 k-points, further k-points of its own for the field's response): 54 s on 4 vCPUs (Intel Xeon 6975P-C).", "pydefect, finite-size charge corrections, 15 runs: 2 to 5 s each on 4 vCPUs (AMD EPYC), summing to 48 s.", "Its runs, timed or not, include those on the perfect crystal, and any on an element, but not those behind its hull of competing phases."]}}